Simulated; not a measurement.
{"formula": "BaSnTe2F", "space_group": "P4/nmm", "property": "Mössbauer parameters", "of": {"nucleus": "119Sn"}, "method": {"name": "r²SCAN+rVV10", "program": "dft", "known_error": "In our tests its isomer shifts missed 27 measured ones by 0.12 mm/s on average, and its splittings were typically a quarter off, and too large for tin(II)."}, "notes": ["The parameters are for atoms at rest. Velocities are for the γ ray of 23.87 keV. The splitting has the sign of eQVzz, for the excited level's tabulated quadrupole moment Q of −132 mb (Stone, IAEA, INDC(NDS)-0833, 2021).", "The isomer shift is against CaSnO₃ or SnO₂, from the density at the nucleus by a straight line that is fitted to the measured shifts of 27 sites. How well it ranks similar crystals hasn't been tested.", "Spin–orbit coupling is left out, which can move the gradients at and beside Sn and Te. In our tests it moved some heavy elements' by next to nothing, and Bi's in Bi₂Se₃ by over half."], "values": {"sites": {"Sn": {"isomer_shift_mm_per_s": 2.75, "quadrupole_splitting_mm_per_s": 1.31, "Vzz_1e21_V_per_m2": -15.8, "asymmetry": 0, "Vzz_axis": "along c (towards a neighbouring Te)"}}}, "structure": {"origin_choice": 2, "cell": {"a": 4.456, "c": 14.656}, "sites": [["Ba", "2c", 0.25, 0.25, 0.0993], ["Sn", "2c", 0.25, 0.25, 0.6012], ["Te", "2c", 0.25, 0.25, 0.3884], ["Te", "2c", 0.25, 0.25, 0.7926], ["F", "2a", 0.75, 0.25, 0]], "relaxed_in": "r²SCAN+rVV10", "starting_structure": "a calculated one from the Alexandria database"}, "ground_state": {"method": "r²SCAN+rVV10", "program": "dft", "energy_above_hull_meV_per_atom": 55, "magnetic_order": "none"}, "notes_on_the_results": {"notes": ["By Löwdin's projections, Sn's valence shell holds 1.68 s and 2.09 p electrons, of which the p orbital along the axis of Vzz holds 0.77 electrons, and the two across it 0.66 each on average. These counts move charge from anions to cations, so they compare only between sites with like neighbours, and to about 0.03 electron. In our tests an imbalance of under 0.2 electron followed the gradient poorly. In a few test crystals an s electron was worth about +3.6 mm/s of shift, and a p electron −0.4."]}, "run_times": {"this_property": ["r²SCAN+rVV10 single point with electric field gradients, 2 runs (10 atoms): 7 s (588 k-points) and 16 s (1,296 k-points) on 16 vCPUs (AMD EPYC).", "r²SCAN+rVV10 single point (10 atoms, 324 k-points): 46 s on 4 vCPUs (Intel Xeon).", "Together these used 9.2 vCPU-minutes."]}}